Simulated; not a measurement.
{"formula": "Ti2Fe2CoRhAl2", "space_group": "P-4m2", "property": "magnetic ground state among collinear orders", "method": {"name": "r²SCAN", "program": "dft", "known_error": "On insulators without a U in our tests, it told rightly whether a magnet has a net moment or is an antiferromagnet in 124 of 135, missed measured ordered moments by 0.4 μB on average, and gave an order to 9 of 22 that really have none. Its competing phases and elements may have used any of our builds. Put on one zero, their energies agreed within 0.13 meV per atom in nine of ten, but about one magnetic run in fifty ended in another state."}, "notes": ["r²SCAN puts the magnetic metals Cr, Fe and Co too low in energy beside many of their compounds, so one that has been made can seem unstable, most of all where that element is among its competing phases.", "In an intermetallic compound, boride, carbide or silicide of a transition metal, the gap in r²SCAN can be too wide as well as too narrow."], "structure": {"cell": {"a": 4.133, "c": 5.851}, "sites": [["Ti", "2g", 0, 0.5, 0.2433], ["Fe", "1a", 0, 0, 0], ["Fe", "1c", 0.5, 0.5, 0.5], ["Co", "1b", 0.5, 0.5, 0], ["Rh", "1d", 0, 0, 0.5], ["Al", "2g", 0, 0.5, 0.7539]], "relaxed_in": "r²SCAN", "starting_structure": "a calculated one from the Open Quantum Materials Database"}, "values": {"magnetic_order": "none", "kind_of_order_is_decided_in_this_method": true, "net_moment_μB_per_formula_unit": 0.0}, "ground_state": {"method": "r²SCAN", "program": "dft", "energy_above_hull_meV_per_atom": 8}, "notes_on_the_results": {"notes": ["No lower state came from starting with parallel or opposed spins."]}}